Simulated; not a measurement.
{"material": "amorphous SiO₂/largely crystalline HfO₂ with an oxide layer of 50% Gd and 50% Nb", "family": "dipole layers between amorphous silica and largely crystalline hafnia", "design": {"dopant": "Nb", "codopant": "Gd", "share": 50}, "added_cations_1e14_per_cm2": {"Gd": 3.63, "Nb": 3.63}, "method": "Learned potentials made this structure. NEP89 quenched the two films, and PET-MAD relaxed them, and then, with every mass set to 25 u, melted the middle of the stack at 5000 K, held it at 3200 K for 4.5 ps, cooled it to 1400 K in 9 ps and then to 100 K, and relaxed it. r²SCAN in VASP at 420 eV (PAW, Γ point, dipole correction) then relaxed it for up to 12 steps, towards 0.12 eV/Å. Atoms tagged 0 stayed where the potentials put them, and those tagged 2 moved as one body. A threshold shift is the vacuum step of a blank, which is the same stack with a layer of HfO₂, less this stack's. The learned potential is poor for open 4f shells, so it melted Y in place of Gd, and only the DFT relaxation tells the two apart. There Gd is trivalent, with its 4f electrons held in the core, so their levels are left out of the gap. Our DFT code has no PAW file of Eu, Gd or Yb with 4f in the core, so VASP calculated these cells. The undoped ones are our DFT code's.", "check_against_measurements": "This method missed its check: for six elements, differences between mean shifts were 0.32 V off, where 0.25 was allowed and predicting no change gives 0.44. That supports a large change's direction, and not its size. The other quantities are unchecked. Measured with Gd alone, in other stacks: about −0.35 V from a cap of unknown dose, though +0.11 V without the gate's silicon overlayer (Caraveo-Frescas et al., Applied Physics Letters, 2012). No measured shift was compared for Nb.", "limits": "There is no silicon channel, gate metal or fixed charge, and the layer was put at the interface by hand. The potentials have no explicit long-range electrostatics. PET-MAD's energies favour large dipoles more than r²SCAN's do, so it probably exaggerates differences between layers. The slab's free faces can set its gap. The melt's height is fixed by an assumed volume for each oxide, which the added thickness mostly repeats.", "note": "This is one small glass. Its step scatters from glass to glass by 0.6 to 1.2 V, depending on the layer, so only the mean of many is a prediction. A state's shares are of its weight inside VASP's PAW spheres, and another division would give other shares.", "zero_of_the_shifts": "The blank only adds HfO₂ to HfO₂, which should shift nothing, yet its vacuum step lies 0.26 ± 0.05 V from that of the stack with no layer, for an unknown cause. So the zero of these shifts is unsure by about that much, and those from the blank were mostly more negative than the measured ones. This layer's mean shift is negative from the blank and positive from the stack with no layer, so the calculation doesn't show which way it moves a threshold.", "threshold_shift_of_all_cells_V": {"mean": -0.213, "standard_error": 0.074, "cells": 127, "mean_from_the_stack_with_no_layer": 0.05}, "r2SCAN": {"vacuum_step_hafnia_less_silica_eV": -2.15, "slab_gap_eV": 2.869, "highest_filled_state_shares": {"Si": 0.01, "O": 0.96, "Hf": 0.0, "Nb": 0.0, "Gd": 0.03}, "lowest_empty_state_shares": {"Si": 0.0, "O": 0.18, "Hf": 0.09, "Nb": 0.73, "Gd": 0.0}, "threshold_shift_V": 0.371, "largest_force_left_eV_per_angstrom": 0.168, "dopants": {"Gd": {"effective_coordination_number": 4.61, "oxygen_bond_angstrom": 2.255, "share_of_its_oxygens_on_Si": 0.68, "share_of_its_oxygens_on_Hf": 0.32}, "Nb": {"effective_coordination_number": 4.28, "oxygen_bond_angstrom": 1.91, "share_of_its_oxygens_on_Si": 0.35, "share_of_its_oxygens_on_Hf": 0.7}}, "Si_O_Si_bridges": 38, "oxygens_on_one_Si": 20, "O_O_bonds": 0}, "structure_from_the_learned_potentials": {"cell_angstrom": [10.5, 10.5, 30.0], "elements": "Si O O Si O O O O O O O O O O Si O O O O Si O Si O Si O O O Si O O Si O Si Si O O O O O Si O O Si Si Si Si Si O O O O O O Si Si O O O Si Si Si Si O O O O O O Si Si O O O O O Hf O O Hf Hf O O O Hf Hf O Hf O Hf O O Hf O O O O O O O O O O Hf Hf O Hf O Hf Hf Hf O O Hf O O O O O O O O Hf O O O O O O Hf O O Hf O Hf Hf O Hf O Hf Hf Hf O O O Nb O Nb O Nb O O O O O Gd Gd O O Gd O Gd Nb O O O O O O", "tags": "011000001100101101111111010100100110011011101011111001101100001100000110122221121212221222111222221221211121111121112211121121211222111122212122111111111111111111111111", "positions_angstrom": [[5.218, 5.362, 8.206], [1.14, 7.078, 12.481], [7.757, 6.697, 9.482], [4.324, 3.213, 6.317], [1.137, 1.319, 6.133], [6.629, 0.207, 6.335], [0.399, 10.289, 8.287], [4.559, 6.758, 7.647], [0.94, 2.392, 10.394], [0.807, 4.336, 15.717], [2.836, 3.386, 5.675], [2.194, 7.564, 6.863], [0.637, 8.216, 10.323], [7.838, 1.337, 8.453], [2.268, 2.33, 9.504], [9.989, 5.787, 10.534], [4.456, 1.588, 6.446], [8.916, 9.333, 9.654], [5.534, 5.98, 13.885], [5.216, 7.56, 13.725], [5.211, 5.205, 9.827], [4.088, 10.162, 9.575], [5.422, 3.274, 11.904], [6.466, 5.276, 15.003], [0.028, 6.51, 5.715], [6.958, 6.454, 16.089], [10.154, 7.907, 7.868], [10.435, 7.195, 11.39], [5.563, 3.87, 5.441], [4.366, 4.037, 7.74], [8.056, 2.946, 15.082], [4.326, 9.26, 6.494], [7.028, 4.199, 6.143], [8.817, 5.553, 9.213], [9.058, 7.735, 12.139], [3.38, 8.829, 8.859], [7.637, 2.713, 6.351], [5.084, 9.83, 10.803], [4.276, 0.887, 13.39], [1.472, 2.885, 6.412], [3.41, 3.303, 10.131], [5.26, 8.235, 15.229], [2.164, 8.01, 13.352], [0.607, 7.782, 6.545], [9.138, 3.377, 17.854], [0.201, 0.11, 6.666], [8.034, 8.615, 13.13], [5.989, 2.76, 9.473], [6.958, 10.002, 16.491], [7.709, 4.44, 14.442], [1.92, 9.634, 13.077], [1.792, 2.91, 8.003], [9.182, 0.542, 6.354], [4.966, 3.654, 10.434], [7.567, 2.48, 9.604], [9.522, 5.233, 7.764], [8.068, 2.026, 11.074], [2.932, 0.817, 9.627], [10.381, 8.952, 9.1], [7.81, 1.194, 6.851], [5.103, 0.162, 6.887], [3.623, 8.076, 7.434], [8.418, 3.956, 9.58], [4.701, 1.384, 16.728], [5.194, 0.178, 8.495], [0.514, 9.245, 5.83], [6.644, 5.122, 7.438], [0.252, 3.848, 5.938], [9.777, 5.136, 6.177], [0.521, 3.326, 14.463], [7.986, 3.224, 16.723], [8.309, 4.967, 5.455], [9.091, 0.057, 18.934], [5.428, 8.349, 22.734], [5.429, 5.63, 22.55], [1.931, 6.884, 24.132], [1.93, 5.631, 22.55], [0.12, 9.951, 16.394], [8.99, 8.32, 19.922], [5.426, 1.629, 24.123], [7.188, 9.104, 20.804], [3.676, 0.336, 24.488], [3.922, 9.687, 20.927], [7.177, 9.466, 23.02], [0.178, 4.222, 23.037], [1.925, 3.104, 22.741], [4.938, 10.008, 16.875], [7.174, 2.776, 24.557], [8.924, 1.629, 24.126], [8.927, 3.107, 22.745], [9.78, 4.842, 18.172], [1.917, 3.279, 20.048], [7.208, 4.439, 20.97], [7.176, 8.03, 24.554], [1.921, 0.38, 22.536], [8.931, 5.635, 22.556], [8.924, 0.382, 22.537], [1.929, 8.351, 22.733], [7.122, 1.395, 20.777], [0.175, 2.775, 24.559], [5.426, 0.378, 22.536], [10.331, 6.873, 20.463], [3.677, 4.219, 23.03], [9.016, 1.277, 20.58], [0.217, 4.117, 20.963], [5.35, 4.954, 20.334], [3.679, 8.032, 24.552], [2.058, 6.758, 20.612], [5.181, 1.222, 20.423], [9.031, 5.176, 20.268], [4.261, 6.915, 20.41], [3.522, 4.311, 20.971], [5.428, 6.882, 24.132], [3.136, 5.562, 16.754], [10.462, 9.717, 20.933], [5.245, 10.347, 18.926], [7.174, 0.334, 24.493], [3.681, 5.587, 24.505], [1.653, 2.107, 14.448], [6.509, 7.97, 12.78], [7.797, 6.731, 19.887], [3.678, 9.467, 23.016], [3.642, 8.272, 17.395], [0.889, 6.973, 17.316], [7.178, 5.588, 24.51], [0.593, 1.57, 19.909], [8.928, 8.353, 22.742], [5.25, 3.007, 19.489], [1.941, 10.388, 20.343], [5.428, 3.103, 22.738], [0.186, 5.588, 24.513], [1.924, 1.629, 24.124], [1.836, 5.381, 19.281], [5.435, 8.516, 19.946], [1.784, 8.638, 16.688], [1.954, 8.447, 19.764], [0.179, 9.469, 23.018], [0.173, 0.334, 24.493], [8.93, 6.886, 24.138], [4.897, 6.629, 16.94], [7.177, 4.221, 23.035], [3.042, 10.141, 15.674], [3.675, 2.776, 24.554], [0.182, 8.032, 24.552], [0.066, 0.573, 17.833], [0.449, 4.051, 13.061], [1.414, 5.189, 17.316], [5.386, 4.578, 15.945], [2.696, 0.554, 14.092], [8.871, 8.208, 17.85], [1.872, 7.787, 14.914], [7.056, 1.895, 14.466], [5.284, 5.41, 18.433], [3.757, 7.743, 13.036], [6.347, 1.379, 12.532], [9.942, 3.406, 11.33], [10.283, 2.325, 17.305], [7.791, 10.016, 12.41], [7.125, 8.665, 10.397], [2.247, 3.327, 18.079], [4.418, 3.335, 17.435], [7.65, 8.316, 16.498], [3.129, 1.633, 20.395], [8.403, 8.408, 14.692], [8.726, 2.984, 19.373], [9.581, 2.578, 14.678], [1.796, 10.427, 18.234], [6.064, 8.06, 17.971]]}, "structure_after_r2SCAN": {"cell_angstrom": [10.5, 10.5, 30.0], "elements": "Si O O Si O O O O O O O O O O Si O O O O Si O Si O Si O O O Si O O Si O Si Si O O O O O Si O O Si Si Si Si Si O O O O O O Si Si O O O Si Si Si Si O O O O O O Si Si O O O O O Hf O O Hf Hf O O O Hf Hf O Hf O Hf O O Hf O O O O O O O O O O Hf Hf O Hf O Hf Hf Hf O O Hf O O O O O O O O Hf O O O O O O Hf O O Hf O Hf Hf O Hf O Hf Hf Hf O O O Nb O Nb O Nb O O O O O Gd Gd O O Gd O Gd Nb O O O O O O", "tags": "011000001100101101111111010100100110011011101011111001101100001100000110122221121212221222111222221221211121111121112211121121211222111122212122111111111111111111111111", "positions_angstrom": [[5.218, 5.362, 8.206], [1.068, 6.576, 12.289], [7.715, 6.648, 9.424], [4.324, 3.213, 6.317], [1.137, 1.319, 6.133], [6.629, 0.207, 6.335], [0.399, 10.289, 8.287], [4.559, 6.758, 7.647], [0.849, 2.306, 10.322], [0.495, 3.449, 15.753], [2.836, 3.386, 5.675], [2.194, 7.564, 6.863], [0.571, 8.112, 10.316], [7.838, 1.337, 8.453], [2.207, 2.32, 9.49], [9.912, 5.62, 10.424], [4.456, 1.588, 6.446], [8.918, 9.338, 9.653], [5.63, 5.419, 13.64], [5.181, 6.967, 13.605], [5.198, 5.151, 9.831], [4.06, 10.183, 9.557], [5.28, 3.091, 11.881], [6.34, 4.552, 14.786], [0.028, 6.51, 5.715], [6.828, 5.623, 15.978], [10.154, 7.907, 7.868], [10.375, 6.987, 11.276], [5.563, 3.87, 5.441], [4.366, 4.037, 7.74], [7.848, 2.174, 14.93], [4.326, 9.26, 6.494], [7.028, 4.199, 6.143], [8.736, 5.458, 9.166], [9.008, 7.47, 12.062], [3.38, 8.829, 8.859], [7.637, 2.713, 6.351], [5.039, 9.904, 10.82], [4.132, 0.356, 13.428], [1.472, 2.885, 6.412], [3.307, 3.328, 10.13], [5.207, 7.517, 15.167], [2.101, 7.354, 13.278], [0.607, 7.782, 6.545], [8.926, 2.446, 17.71], [0.201, 0.11, 6.666], [7.893, 8.225, 13.057], [5.876, 2.686, 9.446], [6.814, 9.184, 16.599], [7.575, 3.676, 14.266], [1.852, 8.977, 13.053], [1.792, 2.91, 8.003], [9.182, 0.542, 6.354], [4.88, 3.595, 10.424], [7.451, 2.427, 9.592], [9.522, 5.233, 7.764], [7.926, 1.916, 11.052], [2.911, 0.826, 9.59], [10.381, 8.952, 9.1], [7.81, 1.194, 6.851], [5.103, 0.162, 6.887], [3.623, 8.076, 7.434], [8.271, 3.893, 9.524], [4.53, 0.463, 16.562], [5.194, 0.178, 8.495], [0.514, 9.245, 5.83], [6.644, 5.122, 7.438], [0.252, 3.848, 5.938], [9.777, 5.136, 6.177], [0.299, 2.529, 14.428], [7.785, 2.453, 16.57], [8.309, 4.967, 5.455], [8.814, -0.906, 18.966], [5.198, 7.218, 22.568], [5.2, 4.499, 22.384], [1.702, 5.753, 23.965], [1.701, 4.5, 22.384], [-0.109, 8.939, 16.348], [8.781, 7.31, 19.861], [5.196, 0.498, 23.957], [6.935, 8.047, 20.686], [3.446, -0.795, 24.322], [3.661, 8.573, 20.793], [6.947, 8.336, 22.854], [-0.051, 3.09, 22.871], [1.696, 1.973, 22.575], [4.77, 9.096, 16.782], [6.945, 1.645, 24.391], [8.695, 0.498, 23.96], [8.698, 1.976, 22.578], [9.62, 3.863, 18.126], [1.713, 2.202, 19.92], [6.981, 3.385, 20.833], [6.947, 6.9, 24.387], [1.692, -0.751, 22.37], [8.702, 4.504, 22.39], [8.695, -0.749, 22.371], [1.7, 7.22, 22.567], [6.867, 0.432, 20.728], [-0.054, 1.644, 24.393], [5.196, -0.753, 22.37], [10.134, 5.824, 20.404], [3.448, 3.088, 22.864], [8.73, 0.43, 20.498], [-0.052, 2.965, 20.824], [5.138, 3.902, 20.181], [3.45, 6.901, 24.386], [1.808, 5.764, 20.517], [4.944, 0.234, 20.274], [8.814, 4.168, 20.157], [4.054, 5.847, 20.257], [3.337, 3.197, 20.829], [5.199, 5.752, 23.966], [3.0, 4.605, 16.753], [10.34, 8.542, 20.807], [4.993, 9.354, 18.834], [6.945, -0.797, 24.326], [3.452, 4.456, 24.338], [1.443, 1.352, 14.468], [6.371, 7.603, 12.67], [7.625, 5.702, 19.784], [3.449, 8.336, 22.85], [3.513, 7.318, 17.268], [0.721, 6.067, 17.213], [6.949, 4.456, 24.344], [0.367, 0.499, 19.774], [8.699, 7.222, 22.576], [5.03, 1.981, 19.318], [1.729, 9.298, 20.193], [5.199, 1.972, 22.572], [-0.044, 4.457, 24.347], [1.695, 0.498, 23.958], [1.594, 4.326, 19.268], [5.19, 7.486, 19.81], [1.643, 7.733, 16.622], [1.778, 7.376, 19.542], [-0.05, 8.338, 22.852], [-0.056, -0.797, 24.327], [8.701, 5.755, 23.972], [4.77, 5.692, 16.849], [6.948, 3.09, 22.869], [2.874, 9.257, 15.666], [3.446, 1.646, 24.387], [-0.047, 6.901, 24.386], [-0.209, -0.416, 17.796], [0.347, 3.429, 13.136], [1.23, 4.276, 17.295], [5.156, 3.874, 15.642], [2.586, -0.142, 14.153], [8.728, 7.261, 17.819], [1.773, 6.982, 14.804], [6.765, 1.191, 14.374], [5.189, 4.422, 18.29], [3.695, 7.105, 12.968], [6.067, 1.033, 12.334], [9.819, 3.25, 11.31], [10.002, 1.328, 17.169], [7.662, 9.652, 12.369], [7.098, 8.603, 10.295], [2.091, 2.302, 17.989], [4.262, 2.446, 17.212], [7.513, 7.491, 16.418], [2.906, 0.563, 20.305], [8.213, 7.817, 14.598], [8.445, 2.006, 19.2], [9.359, 1.766, 14.513], [1.592, 9.427, 18.124], [5.912, 7.098, 17.902]]}, "run_times": ["melt and quench of 2 cells with the learned potential PET-MAD, 64 runs (168 atoms): 2,176 to 6,065 s each on 4 vCPUs (AMD EPYC, Intel Xeon).", "r²SCAN relaxation in VASP, 128 runs (168 atoms): 936 to 8,833 s each on 16 vCPUs (AMD EPYC, Intel Xeon).", "HSE06 single point in VASP, 4 runs (168 atoms): 1,689 to 2,091 s each on 16 vCPUs (AMD EPYC)."]}